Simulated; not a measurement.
{"formula": "PdAu2Al2", "space_group": "Cmc2_1", "property": "orbital make-up of the electronic states", "method": {"name": "r²SCAN, with Löwdin's projections of the states", "program": "our DFT code", "known_error": "In our tests on 61 crystals, our DFT code and VASP agreed within 0.05 eV on a centre and 1 point on a share nine times in ten, but another choice of orbitals often changes a share by 10 to 60% of itself, and typically moves a centre by 0.1 eV, or by 0.3 for an early metal's d and 0.7 for a metal's p."}, "notes": ["Our DFT code projects the states on free atoms' orbitals, made orthogonal by Löwdin's method, and our own script averages over energy, so counts and shares are approximate.", "A shell's centre is the mean energy of the middle 80% of its filled states, over all its element's atoms, and its marks are the means around their 10% and 90% points. Its count includes its share of the bonds, so a formally empty shell has one too.", "Energies are from the Fermi level, and states are counted down to −12 eV, or −17 for Al 3p. A shell may have gaps between its marks, so its centre is a mean and needn't be a level. Weight in a distant band can pull a mark far out, and the centre too.", "Densities of states are of both spins, and are converged to about 5%, except beside narrow peaks and in dips. Those at the Fermi level are averaged over about 0.1 eV, so beside a steep edge they take in its tail.", "The rest of the states lies in shells that aren't named, such as most elements' outer s, or in no orbital, as between the atoms. Most metals' empty p shells aren't projected on, so their neighbours' counts and shares take in part of that weight.", "These states are calculated without spin–orbit coupling, which would split Au 5d."], "structure": {"cell": {"a": 4.265, "b": 13.985, "c": 5.374}, "sites": [["Pd", "4a", 0, 0.1325, 0], ["Au", "4a", 0, 0.3279, 0.1648], ["Au", "4a", 0, 0.4641, 0.7464], ["Al", "4a", 0, 0.0579, 0.5352], ["Al", "4a", 0, 0.2798, 0.6766]], "relaxed_in": "r²SCAN", "starting_structure": "a calculated one from the Alexandria database"}, "values": {"filled_shells": {"Pd 4d": {"electrons_per_atom": 9.4, "centre_eV": -3.5, "lower_mark_eV": -5.9, "upper_mark_eV": -2.1}, "Au 5d": {"electrons_per_atom": 9.6, "centre_eV": -5.58, "lower_mark_eV": -7.2, "upper_mark_eV": -3.3}, "Al 3p": {"electrons_per_atom": 2.3, "centre_eV": -4.25, "lower_mark_eV": -8.1, "upper_mark_eV": -0.7}}, "states_at_the_fermi_level_per_eV_per_atom": 0.29, "mean_states_per_eV_per_atom_in_ranges_from_the_fermi_level": {"−1.5 to 0 eV": 0.32, "−0.3 to 0 eV": 0.29, "0 to 0.3 eV": 0.28, "0 to 1.5 eV": 0.21}, "shares_at_the_fermi_level_percent": {"Al 3p": 47, "Pd 4d": 15, "Au 5d": 10, "the rest": 28}, "states_at_the_fermi_level_per_eV_per_atom_of_its_element": {"Pd 4d": 0.21, "Au 5d": 0.076, "Al 3p": 0.34}}, "ground_state": {"method": "r²SCAN", "program": "our DFT code", "energy_above_hull_meV_per_atom": 51, "magnetic_order": "none"}, "notes_on_the_results": {"notes": ["Within 1.5 eV of the Fermi level the density of states, per eV and atom and averaged over about 0.1 eV, is highest (0.36) at −1.45 eV. Within 1.5 eV of the Fermi level it is lowest (0.15) at +1.15 eV."]}, "run_times": {"this_property": ["Our DFT code, r²SCAN single point with density of states (10 atoms, 567 k-points, 3,072-point k-mesh for the density of states): 58 s on 16 vCPUs (AMD EPYC)."]}}